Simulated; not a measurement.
{"material": "amorphous In₆₅Sn₃₅ oxide", "family": "amorphous oxide semiconductors", "design": {"base": "In", "second": "Sn", "second_percent": 35, "third": null, "third_percent": 0, "fourth": null, "fourth_percent": 0}, "nominal_atomic_percent": {"In": 24.3, "O": 62.62, "Sn": 13.08}, "method": "One cell of this glass, which learned potentials quenched from the melt and DFT then relaxed. One cell's values scatter about the glass's. Springs kept the hot anions from pairing. So fast a quench leaves more disorder than a real glass has, and the composition may really crystallise or unmix. VASP then calculated the cells in r²SCAN+rVV10 at one k-point, without spin. A cell counts as relaxed if no force is over 0.15 eV/Å. A learned potential proposes how the ions follow a strain or a field, and directions in which it slides are pinned. That can leave one cell's modulus a fifth too high. The moduli are Voigt's averages, an upper bound. Neighbours are counted within 1.32 times the cation's usual distance to its three nearest anions, and their means are over the cations. The mean bond length averages each kind of bond's median. The formation energy is from the elements' crystals and molecules, whose runs had their own cutoff and k-meshes, with no correction. The electrons' responses are plain r²SCAN's. ε∞ is from our DFT code, by perturbation theory on a 3×3×3 mesh, with the cells as VASP had relaxed them. The ions' part of κ is VASP's, with Born charges from a finite field at one k-point. The spectrum is VASP's, of independent electrons on a 3×3×3 mesh, with the empty bands raised by HSE06's shift. Tauc's line is fitted where α is 30,000 to 200,000 per cm, and no gap is given where it ends well below the cells' lowest transitions. The index is at 633 nm, from our DFT code's ε∞, with that spectrum's dispersion.", "check_against_measurements": {"summary": "Against measurements on dense films and bulk glasses of oxides and oxynitrides, this method's mean error, and its root-mean-square error in a change, were: density 1% low and 5% (45 cases); Young's modulus 18% low and 21% (29 cases); index 1% high and 3% (34 cases); dielectric constant κ 3% low and 37% (76 cases); Tauc gap 13% low and 23% (31 cases, and 1 with no value). Over amorphous materials of all sorts, they were 1% high and 2% for 50 bond lengths, and 1% high and 13% for 53 coordination numbers. No formation energy or thermal conductivity was compared. Those cases had ε∞ from VASP's finite field at one k-point, so the index and κ with our DFT code's ε∞ haven't been compared with measurements.", "properties": {"density": {"bar": "met", "least_change_taken_as_resolved": "12%"}, "Young's modulus": {"bar": "missed, with an error in a change of 21% (23% among films), against a bar of 11% and 64% for predicting no change", "least_change_taken_as_resolved": "26%"}, "refractive index": {"bar": "missed, with an error in a change of 4.1% among films, against a bar of 3.5% and 19% for predicting no change", "least_change_taken_as_resolved": "7%"}, "dielectric constant κ": {"bar": "missed, with an error in a change of 37% (45% among films), against a bar of 15% and 90% for predicting no change", "least_change_taken_as_resolved": "57%"}, "mean bond length": {"bar": "missed, with an error in a change of 2.7% among films, against a bar of 2% and 22% for predicting no change", "least_change_taken_as_resolved": "4%"}, "mean coordination number": {"bar": "missed, with an error in a change of 13% (15% among films), against a bar of 10% and 69% for predicting no change", "least_change_taken_as_resolved": "17%"}}}, "atoms_in_the_cell": {"In": 24, "O": 62, "Sn": 13}, "density_g_per_cm3": 6.689, "youngs_modulus_gpa": 109.683, "mean_coordination": 5.676, "mean_bond_length_angstrom": 2.114, "formation_energy_ev_per_atom": -1.771, "static_dielectric_constant": 14.466, "refractive_index": 2.176, "bulk_modulus_gpa": 112.288, "shear_modulus_gpa": 41.012, "electronic_dielectric_constant": 4.404, "hse06_gap_between_levels_at_gamma_ev": 2.074, "failures": [], "structure_from_the_learned_potential": {"cubic_cell_side_angstrom": 10.957, "positions_angstrom": {"In": [[7.241, 1.369, 9.175], [5.663, 6.273, 5.58], [4.447, 9.372, 5.038], [4.597, 6.025, 10.622], [9.287, 2.218, 1.137], [7.944, 3.617, 3.775], [1.72, 0.649, 4.437], [3.774, 3.269, 9.159], [9.493, 1.0, 4.898], [2.896, 7.882, 1.727], [10.202, 7.391, 2.747], [6.695, 7.884, 2.154], [5.902, 2.91, 1.085], [0.838, 9.75, 6.81], [0.01, 1.099, 9.094], [8.06, 8.577, 4.988], [3.052, 7.451, 8.017], [1.456, 5.581, 10.001], [4.053, 0.106, 2.064], [1.174, 3.57, 6.686], [3.741, 3.372, 4.04], [10.551, 8.23, 9.982], [4.024, 1.153, 6.991], [9.573, 4.265, 8.678]], "O": [[6.024, 5.37, 7.491], [5.799, 7.343, 9.431], [1.401, 7.581, 9.249], [2.732, 10.447, 6.001], [8.306, 6.674, 1.825], [9.616, 0.163, 0.812], [10.123, 8.563, 7.295], [2.071, 9.514, 0.695], [8.435, 1.345, 2.992], [6.07, 10.929, 2.883], [1.139, 0.908, 10.885], [6.143, 7.887, 4.262], [9.881, 3.208, 4.513], [9.068, 0.288, 8.796], [2.353, 3.958, 2.535], [10.637, 8.639, 1.131], [0.177, 2.577, 2.007], [7.56, 2.077, 5.382], [3.05, 1.093, 8.852], [3.885, 1.186, 3.997], [5.528, 2.245, 8.22], [8.019, 2.989, 8.072], [7.023, 9.356, 0.62], [10.451, 5.312, 2.318], [3.835, 9.133, 8.947], [7.927, 3.852, 1.673], [7.215, 8.031, 6.922], [4.971, 7.635, 1.031], [9.836, 3.527, 10.627], [3.959, 7.555, 6.052], [8.532, 8.232, 9.34], [1.5, 7.407, 3.258], [9.686, 7.264, 4.791], [5.214, 4.088, 10.526], [3.651, 9.27, 3.157], [2.014, 3.569, 10.333], [1.431, 7.653, 6.343], [1.68, 2.773, 4.774], [6.571, 10.335, 8.732], [10.94, 10.597, 3.583], [2.001, 0.726, 2.302], [3.382, 5.59, 8.878], [8.439, 10.367, 5.933], [2.734, 6.199, 0.604], [0.489, 5.287, 7.815], [5.822, 2.98, 3.168], [3.971, 2.022, 1.059], [0.871, 10.138, 8.905], [5.498, 10.893, 5.914], [3.063, 3.117, 7.209], [7.913, 5.318, 9.901], [0.241, 0.639, 6.08], [5.053, 2.737, 5.675], [8.334, 9.135, 2.98], [7.242, 1.428, 0.353], [10.451, 6.155, 10.462], [10.789, 2.708, 7.947], [7.065, 4.791, 5.192], [8.905, 5.778, 7.315], [3.94, 5.431, 4.531], [0.869, 5.293, 5.137], [4.468, 10.553, 0.061]], "Sn": [[7.832, 10.741, 1.804], [0.445, 10.497, 1.601], [2.382, 6.642, 4.834], [9.063, 5.251, 0.642], [6.598, 3.497, 6.794], [8.316, 9.621, 7.839], [2.002, 2.51, 1.079], [0.48, 3.97, 3.468], [10.543, 6.655, 6.546], [5.626, 9.212, 10.119], [2.655, 10.466, 9.965], [5.94, 1.283, 4.442], [7.429, 6.623, 8.463]]}}, "structure_relaxed_by_dft": {"cubic_cell_side_angstrom": 10.952, "positions_angstrom": {"In": [[7.234, 1.374, 9.169], [5.661, 6.274, 5.578], [4.449, 9.367, 5.038], [4.597, 6.024, 10.616], [9.283, 2.218, 1.135], [7.947, 3.622, 3.775], [1.723, 0.642, 4.439], [3.768, 3.274, 9.148], [9.491, 0.994, 4.9], [2.894, 7.872, 1.72], [10.198, 7.381, 2.751], [6.689, 7.885, 2.153], [5.904, 2.912, 1.084], [0.841, 9.748, 6.812], [0.011, 1.106, 9.096], [8.054, 8.575, 4.987], [3.054, 7.445, 8.008], [1.453, 5.576, 9.984], [4.057, 0.103, 2.067], [1.164, 3.562, 6.666], [3.745, 3.37, 4.033], [10.547, 8.234, 9.99], [4.016, 1.15, 6.987], [9.567, 4.262, 8.674]], "O": [[6.017, 5.367, 7.491], [5.79, 7.342, 9.423], [1.388, 7.574, 9.22], [2.733, 10.433, 6.004], [8.295, 6.671, 1.83], [9.615, 0.161, 0.81], [10.113, 8.568, 7.278], [2.057, 9.493, 0.686], [8.439, 1.34, 2.994], [6.076, 10.932, 2.879], [1.141, 0.908, 10.884], [6.132, 7.89, 4.26], [9.882, 3.204, 4.518], [9.063, 0.296, 8.791], [2.356, 3.953, 2.524], [10.621, 8.637, 1.143], [0.178, 2.564, 2.007], [7.563, 2.08, 5.383], [3.056, 1.085, 8.854], [3.889, 1.175, 3.998], [5.524, 2.245, 8.218], [8.02, 2.991, 8.064], [7.011, 9.357, 0.618], [10.435, 5.297, 2.325], [3.832, 9.13, 8.937], [7.923, 3.853, 1.671], [7.206, 8.031, 6.92], [4.966, 7.62, 1.041], [9.838, 3.529, 10.622], [3.96, 7.552, 6.049], [8.529, 8.228, 9.335], [1.491, 7.404, 3.244], [9.673, 7.252, 4.791], [5.208, 4.085, 10.524], [3.643, 9.258, 3.159], [2.008, 3.563, 10.326], [1.425, 7.655, 6.321], [1.687, 2.766, 4.761], [6.568, 10.337, 8.725], [10.933, 10.582, 3.59], [2.005, 0.719, 2.307], [3.385, 5.583, 8.869], [8.434, 10.368, 5.931], [2.726, 6.188, 0.598], [0.492, 5.286, 7.804], [5.824, 2.982, 3.166], [3.978, 2.02, 1.057], [0.863, 10.134, 8.904], [5.502, 10.886, 5.918], [3.046, 3.1, 7.207], [7.906, 5.318, 9.904], [0.246, 0.649, 6.086], [5.047, 2.741, 5.67], [8.332, 9.133, 2.981], [7.241, 1.424, 0.355], [10.452, 6.164, 10.481], [10.795, 2.716, 7.956], [7.065, 4.801, 5.185], [8.904, 5.785, 7.324], [3.935, 5.432, 4.518], [0.875, 5.289, 5.121], [4.459, 10.536, 0.069]], "Sn": [[7.835, 10.732, 1.8], [0.444, 10.491, 1.606], [2.38, 6.646, 4.822], [9.059, 5.252, 0.644], [6.59, 3.498, 6.792], [8.313, 9.62, 7.837], [2.009, 2.505, 1.075], [0.485, 3.961, 3.461], [10.54, 6.66, 6.547], [5.626, 9.214, 10.103], [2.652, 10.457, 9.959], [5.944, 1.283, 4.445], [7.42, 6.621, 8.463]]}}, "run_times": ["melt and quench on the learned potential PET-MAD-S 1.6, 2 runs (99 atoms): 5,874 to 6,115 s each on 4 vCPUs (Intel Xeon).", "melt and quench on the learned potential PET-MAD-S 1.6, 4 runs (99 atoms): 2,644 to 5,347 s each on 16 vCPUs (AMD EPYC, Intel Xeon).", "r²SCAN response to a field in our DFT code, 4 runs (99 atoms): 29 to 36 s each on one H100."]}